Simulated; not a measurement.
{"formula": "BaNiGa", "space_group": "C2/m", "property": "plasma frequency and Fermi velocity", "method": {"name": "r²SCAN+rVV10", "program": "The DFT code and BoltzTraP2 26.3.1", "known_error": "In our tests on 28 metals, its plasma frequencies missed the measured ones by 13% in the median and were mostly too high, most of all in the magnets Fe and FeSn, at 1.7 and 2.6 times the measured."}, "notes": ["BoltzTraP2 interpolated the bands from 961 irreducible k-points. The sums over the Fermi surface are at 300 K, without spin–orbit coupling. The plasma frequency is Drude's, unscreened. All electrons are taken to have one mean free path λ, which isn't calculated. Correlations that make electrons heavier are left out."], "values": {"plasma_frequency_eV": 1.8, "rms_fermi_velocity_1e5_m_per_s": 2.79, "resistivity_times_mean_free_path_1e-16_ohm_m2": 44.5, "lowest_plasma_frequency_eV": 1.37, "highest_plasma_frequency_eV": 2.11, "resistivity_times_mean_free_path_along_best_axis_1e-16_ohm_m2": 32.5, "resistivity_times_mean_free_path_along_worst_axis_1e-16_ohm_m2": 83.1}, "structure": {"cell": {"a": 5.921, "b": 6.52, "c": 8.267, "beta": 95.08}, "sites": [["Ba", "4i", 0.2362, 0, 0.2956], ["Ni", "4g", 0, 0.1991, 0], ["Ga", "4i", 0.2939, 0, 0.8938]], "relaxed_in": "r²SCAN+rVV10", "starting_structure": "a calculated one from the Alexandria database"}, "ground_state": {"method": "r²SCAN+rVV10", "program": "dft", "energy_above_hull_meV_per_atom": 28, "magnetic_order": "none"}, "notes_on_the_results": {"notes": ["The plasma frequency is 2.11 eV along b, 1.85 at 2° from a and 1.37 at 2° from the normal to the ab plane, with a root mean square of 1.80. On their own k-mesh, these sums have 0.43 states per eV and atom at the Fermi level.", "The resistivity times λ is 32.5 × 10⁻¹⁶ Ω m² along b, 40.6 at 2° from a and 83.1 at 2° from the normal to the ab plane, with a harmonic mean of 44.5.", "The remaining notes are on the crystal's structure and ground state.", "Another structure of this formula, one built by analogy with a form of LaNiGa, in space group P2_1/c, lies 22 meV per atom below the crystal."]}, "run_times": {"this_property": ["r²SCAN+rVV10 single point with band energies, 5 runs (6 atoms, 294 k-points): from 7 s (bands at 320 k-points) to 19 s (bands at 961 k-points) on 16 vCPUs, summing to 65 s.", "BoltzTraP2, band interpolation and Boltzmann transport, 3 runs (6 atoms, 5 bands): from 3 s (140 irreducible k-points) to 6 s (961 irreducible k-points) on 4 vCPUs (AMD EPYC), summing to 12 s.", "Together these used 18 vCPU-minutes."]}}